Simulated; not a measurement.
{"formula": "Hf2PdCu3", "space_group": "P4mm", "property": "electric field gradients and quadrupole couplings", "method": {"name": "r²SCAN", "program": "our DFT code", "known_error": "In our tests on 74 crystals, none a known magnet or with a U, 83 quadrupole couplings lay typically 10% from the measured ones, but small ones can be far off, and in four salts with nearly degenerate d orbitals Fe's Mössbauer splittings were mostly 1.6 to 3 times too large."}, "notes": ["The gradients are for atoms at rest. Vzz is the tensor's principal value of largest size. A coupling is the size of eQVzz/h, for the isotope's tabulated quadrupole moment Q (Stone, IAEA, INDC(NDS)-0833, 2021). A site's number counts its element's sites in the structure's order.", "Spin–orbit coupling is left out, which can move the gradients at and beside Hf. In our tests it moved some heavy elements' by next to nothing, and Bi's in Bi₂Se₃ by over half.", "The gradient at Pd is what is left of large parts that cancel. In our repeats of gradients over 0.3 × 10²¹ V/m² that passed our other checks, our DFT code's and VASP's sizes differed by over a quarter at 3 of 36 sites of Pd and 12 of 55 of Pt.", "The gradients are those of the magnetic state, whose order, uneven filling of the orbitals or slight distortion can give a site a gradient or an asymmetry that the structure's symmetry forbids. Where it makes a site's atoms differ, the largest is given. An NQR line leaves out the hyperfine field of that order, which would split it."], "caution": "Some of these results are doubtful; see the notes after them.", "values": {"sites": {"Hf1": {"Vzz_1e21_V_per_m2": 2.31, "asymmetry": 0.0, "isotope": "177Hf", "quadrupole_coupling_size_MHz": 188, "highest_NQR_line_MHz": 40.3}, "Hf2": {"Vzz_1e21_V_per_m2": 5.6, "asymmetry": 0.0, "isotope": "177Hf", "quadrupole_coupling_size_MHz": 456, "highest_NQR_line_MHz": 97.8}, "Pd": {"Vzz_1e21_V_per_m2": -3.95, "asymmetry": 0.0, "isotope": "105Pd", "quadrupole_coupling_size_MHz": 63.0, "highest_NQR_line_MHz": 18.9}, "Cu1": {"Vzz_1e21_V_per_m2": 0.36, "asymmetry": 0.0, "Vzz_axis": "along c (along its bonds to Hf and Pd)", "isotope": "63Cu", "quadrupole_coupling_size_MHz": 1.92, "highest_NQR_line_MHz": 0.96}, "Cu2": {"Vzz_1e21_V_per_m2": 1.03, "asymmetry": 0.0, "Vzz_axis": "along c (along its bonds to Cu and Hf)", "isotope": "63Cu", "quadrupole_coupling_size_MHz": 5.48, "highest_NQR_line_MHz": 2.74}, "Cu3": {"Vzz_1e21_V_per_m2": -0.37, "asymmetry": 0.0, "Vzz_axis": "along c (along its bonds to Cu and Hf)", "isotope": "63Cu", "quadrupole_coupling_size_MHz": 1.99, "highest_NQR_line_MHz": 0.995}}}, "structure": {"cell": {"a": 3.338, "c": 8.297}, "sites": [["Hf", "1a", 0, 0, 0], ["Hf", "1b", 0.5, 0.5, 0.4961], ["Pd", "1a", 0, 0, 0.667], ["Cu", "1a", 0, 0, 0.3217], ["Cu", "1b", 0.5, 0.5, 0.1719], ["Cu", "1b", 0.5, 0.5, 0.8353]], "relaxed_in": "r²SCAN", "starting_structure": "a calculated one from the Open Quantum Materials Database"}, "ground_state": {"method": "r²SCAN", "program": "our DFT code", "energy_above_hull_meV_per_atom": 26, "magnetic_order": "ferromagnetic", "kind_of_order_is_decided_in_this_method": false}, "notes_on_the_results": {"notes": ["At Cu3, a coarser mesh of k-points changes the gradient by 11%.", "By Löwdin's projections, Cu1's d orbitals hold 9.66 electrons, and dxy + dx²−y² − (dxz + dyz)/2 − dz² is +0.03, with z along the axis of Vzz; Cu2's d orbitals hold 9.66 electrons, and dxy + dx²−y² − (dxz + dyz)/2 − dz² is +0.05, with z along the axis of Vzz; Cu3's d orbitals hold 9.66 electrons, and dxy + dx²−y² − (dxz + dyz)/2 − dz² is +0.03, with z along the axis of Vzz. These counts move charge from anions to cations, so they compare only between sites with like neighbours, and to about 0.03 electron. A positive imbalance makes Vzz more positive, but uneven p orbitals, which aren't counted, often outweigh it.", "At Hf1, Hf2 and Pd, a coarser mesh of k-points may change the gradient by up to a quarter, or by 0.04 × 10²¹ V/m² where it is small.", "The remaining notes are on the crystal's structure and ground state.", "The magnetic order is undecided, since a rougher run with opposed spins, which are slight within the atomic spheres, ended near or below parallel spins and wasn't followed up. DFT often gives a metal weak moments that the real one lacks, so this one's may not be real."]}, "run_times": {"this_property": ["Our DFT code, r²SCAN single point with electric field gradients, 2 runs (6 atoms, spin-polarised): 59 s (1,960 k-points) and 99 s (4,046 k-points) on 16 vCPUs (AMD EPYC).", "Our DFT code, r²SCAN single point (6 atoms, 968 k-points, spin-polarised): 2.2 min on 4 vCPUs (AMD EPYC).", "Together these used 51 vCPU-minutes."]}}